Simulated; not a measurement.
{"formula": "FeGe", "space_group": "P2_13", "property": "sound speeds, the Debye temperature, and rough estimates of the thermal conductivity", "method": {"name": "Christoffel's equation for sound, starting from the crystal as relaxed in r²SCAN", "program": "dft", "run_in": "r²SCAN", "by_quantity": ["Debye temperature, longitudinal speed of sound, transverse speed of sound: r²SCAN, from the elastic constants"], "in_general": "The elastic constants, from strained cells in the ground state's own method, give the speeds and the Debye temperature. Cahill's model gives the conductivity of a glass, and Slack's formula a rough one for the crystal, with no scattering calculated and the anharmonicity guessed from Poisson's ratio. In our test on 51 measured crystals, with r²SCAN's elastic constants, Slack's was typically off by a factor of 2.6, either way. The ground state's own program gives the stresses. Our own scripts fit the elastic constants to them, and apply the published formulas."}, "values": {"longitudinal_sound_speed_of_a_polycrystal_in_km/s": 4.89, "shear_sound_speed_of_a_polycrystal_in_km/s": 2.86, "Debye_mean_of_the_sound_speeds_in_km/s": 3.17, "highest_sound_speed_in_any_direction_in_km/s": 4.97, "lowest_sound_speed_in_any_direction_in_km/s": 2.72, "acoustic_impedance_of_a_polycrystal_in_MRayl": 39.6, "Debye_temperature_from_the_elastic_constants_in_K": 399, "least_lattice_thermal_conductivity_at_300_K_by_Cahill's_model_in_W/(m_K)": 0.95, "lattice_thermal_conductivity_at_300_K_by_Slack's_formula_in_W/(m_K)": null}, "structure": {"cell": {"a": 4.723}, "sites": [["Fe", "4a", 0.1146, 0.1146, 0.1146], ["Ge", "4a", 0.4074, 0.4074, 0.4074]], "relaxed_in": "r²SCAN", "starting_structure": "a measured one from the Crystallography Open Database"}, "notes_on_the_results": {"notes": ["Sound, from the elastic constants by the DFT code's r²SCAN: in a polycrystal 4.89 km/s lengthwise and 2.86 in shear, from a bulk modulus of 106 GPa, a shear modulus of 66.1 GPa and a density of 8.10 g/cm³. Its acoustic impedance is 39.6 MRayl.", "The three waves' speeds in km/s are 4.79, 2.95 and 2.95 along a. Over all directions they range from 2.72 to 4.97.", "Debye temperature: 399 K, from a mean speed of 3.17 km/s, which is over the single crystal's directions and weights the slowest waves most.", "Cahill's model gives 0.95 W/(m K) at 300 K for the conductivity that its lattice would have as a glass, which is roughly the least that it could have.", "In r²SCAN it is a metal, whose electrons carry and scatter heat, so Slack's estimate is left out."]}, "run_times": {"this_calculation": ["r²SCAN relaxation in a fixed cell for the elastic constants, 7 runs (8 atoms, 2,940 k-points, spin-polarised): from 10 min (3 steps) to 27 min (5 steps) on 16 vCPUs, summing to 2.4 h."]}}